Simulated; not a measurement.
{"formula": "V2IrGa", "space_group": "Immm", "property": "altermagnetism and spin splitting", "method": {"name": "r²SCAN", "program": "dft", "known_error": "Its classing of a given order agreed with a second analysis for all 137 antiferromagnets in our tests, so it is as sure as the calculated order and structure."}, "notes": ["In the calculated order, spins are opposed in all of the V–V pairs at 2.56 Å and in none at 3.07 Å. The real crystal's pattern can be another.", "The values leave out spin–orbit coupling.", "The remaining notes are on the crystal's structure and ground state.", "r²SCAN can give a metal moments that are too large, or that the real one lacks, and can choose the wrong order."], "values": {"is_altermagnet": false, "largest_spin_moment_within_a_sphere_μB": 1.04}, "structure": {"cell": {"a": 3.071, "b": 4.1, "c": 8.687}, "sites": [["V", "4i", 0, 0, 0.2453], ["Ir", "2b", 0, 0.5, 0.5], ["Ga", "2d", 0.5, 0, 0.5]], "relaxed_in": "r²SCAN", "starting_structure": "a calculated one from the Alexandria database"}, "ground_state": {"method": "r²SCAN", "program": "dft", "energy_above_hull_meV_per_atom": 76, "magnetic_order": "antiferromagnetic"}, "notes_on_the_results": {"notes": ["It isn't an altermagnet, since a translation takes one spin's atoms to the other's, which makes the two spins' bands the same at every k-point. None of the orders that were searched is one."]}}